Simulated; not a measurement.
{"film": "amorphous Si₄O₅N₂", "guest": "Au", "method": "Plane-wave PAW DFT in our DFT code, at Γ, in fixed periodic cells with one added atom of the guest. Many starts were proposed by a learned potential, and r²SCAN found every structure here, with a cutoff of 330 eV, coarse grids and a held total spin. Energies are single points at those structures, with a free spin and the program's search for lower electronic states, in r²SCAN, r²SCAN+rVV10 and PBEsol at 570 eV, and in HSE06 and DD-PBE0 at 510 eV. (The cutoffs are smooth, and the program's warnings quote their upper ends, 10% higher.) Another method may prefer another site, spin or path than r²SCAN's. DD-PBE0 is PBE0 with 1/ε∞ of exact exchange, here 0.39. A full shell with a wide gap was tested for a magnetic state only in r²SCAN. There is no spin–orbit coupling, and no thermal or zero-point term. A cell's highest filled and lowest empty Kohn–Sham levels are given where they lie at the guest, shifted for its images, which can put them outside the gap.", "cells": "The film is modelled by 6 periodic cells, with no surface, which were chosen from 32 for a low energy, a wide gap and few dangling bonds. First learned NEP potentials quenched them from the melt at a median rate of about 4 K/ps and a chosen density, with springs against gas molecules, and the learned PET-MAD-S 1.6 annealed those. r²SCAN, in an earlier build of our DFT code, then aged each by keeping whichever of over 100 local disturbances lowered it, and r²SCAN+rVV10 relaxed it to zero stress. This record uses 2 of them.", "check_against_measurements": "We found no measured energy of solution or charge level to check these against. Ten ions' bonds in silica, two silicate glasses and As₂Se₃ were a mean of 3.7% from those in X-ray absorption, and mostly too long, which missed our mark of 3%. The measured ions have compensating charges nearby, which these lack, and six are in a glass of another composition.", "known_errors": "Cells scatter by a median 0.14 eV, and in 10 trials another seed's first search moved the stablest energy by a mean of 0.15 eV (each about 6% of a typical one), and at worst by 0.65 eV. In cells four times as large, 9 energies at charge +1 moved by a mean of 0.02 eV (about 1%), 16 at +2 by 0.10 eV (2%), and 10 at higher charges by 0.25 eV (5%), and at worst by 0.53 eV. About a tenth of charged sites have a potential that is centred away from the guest, and can be further off. VASP's r²SCAN, at the same structures, differed from 21 energies of solution by a mean of 0.04 eV (1.5%). A search twice as hard found a site over 0.1 eV lower for 16 of 81 charges, and ended that much higher for 3. Real films have rarer and deeper sites, and other defects, than a few small cells do, and their density may differ.", "film_alone": {"atoms_in_a_cell": {"N": 20, "O": 50, "Si": 40}, "density_g_per_cm3": 2.5, "r²SCAN_permittivity_at_Γ_as_a_median_of_three_cells": {"static": 4.71, "optical": 2.55}, "gap_at_Γ_eV": {"r²SCAN": 4.7, "r²SCAN+rVV10": 4.6, "PBEsol": 4.09, "HSE06": 5.65, "DD-PBE0": 7.7}}, "definitions": "An energy of solution is that of moving one atom from its own crystal (fcc Au, relaxed in each semilocal method on a dense mesh), or from the vacuum, to the lowest site found in a cell. Any electrons go to or from the middle of that method's gap. A real contact sets another Fermi level, and each eV higher adds the charge × 1 eV, so a negative energy needn't mean that the metal dissolves. A charge is the whole cell's, and needn't be the guest's oxidation state. Its images are corrected by Kumagai and Oba's scheme. Charges from −1 to +3 were tried. A learned potential relaxed over 100 starts in a cell, in its voids and its bonds, and at each charge r²SCAN relaxed the lowest few and some others. The guest replaces no atom, so a slow reaction with the film could end lower. A charge has values only if r²SCAN leaves no loose electron, hole or spin in the film in at least half of the cells, though the film's own bonds may take up or give a pair of electrons. A level under 0 or over the gap lies in a band. Two of the film's atoms count as bonded up to 0.33 Å over their covalent radii's sum, unless both are Si, Ge, B or P and they share two or more N, O or C neighbours. A bond is listed as broken or made only if their distance also changes by over 0.5 Å, and a metal's contacts with metals, Si or Ge aren't listed.", "stablest_charge_at_mid-gap": {"r²SCAN": "−1", "r²SCAN+rVV10": "−1", "PBEsol": "−1", "HSE06": "−1", "DD-PBE0": "−1"}, "its_mean_energy_of_solution_eV": {"from_its_crystal": {"r²SCAN": 1.62, "r²SCAN+rVV10": 1.65, "PBEsol": 1.92}, "from_the_free_atom": {"r²SCAN": -1.81, "r²SCAN+rVV10": -2.16, "PBEsol": -1.81, "HSE06": -0.89, "DD-PBE0": -0.67}}, "references'_moments_μB": {"the_free_atom": 1.0}, "mean_charge_levels_over_the_valence_edge_eV": {"r²SCAN": {"+3/+2": -1.52, "+2/+1": -0.46, "+1/−1": 1.97}, "r²SCAN+rVV10": {"+3/+2": -1.51, "+2/+1": -0.45, "+1/−1": 1.97}, "PBEsol": {"+3/+2": -1.58, "+2/+1": -0.6, "+1/−1": 1.8}, "HSE06": {"+3/+2": -1.09, "+2/+1": 0.0, "+1/−1": 2.68}, "DD-PBE0": {"+3/+2": -0.05, "+2/+1": 0.99, "+1/−1": 3.85}}, "methods_agree_on": {"the_stablest_charge": true, "the_sign_from_its_crystal": true, "the_sign_from_the_free_atom": true}, "by_charge": {"−1": {"mean_from_its_crystal_eV": {"r²SCAN": 1.62, "r²SCAN+rVV10": 1.65, "PBEsol": 1.92}, "mean_from_the_free_atom_eV": {"r²SCAN": -1.81, "r²SCAN+rVV10": -2.16, "PBEsol": -1.81, "HSE06": -0.89, "DD-PBE0": -0.67}, "r²SCAN_lowest_sites": {"cell 1": {"from_its_crystal_eV": 2.05, "charge_correction_in_that_eV": 0.32, "film's_bonds_changed": {"broken": {"Si–N": 1}}, "neighbours_Å": "Si 2.23, N 2.40", "guest's_Bader_charge_e": -0.65, "cell's_moment_μB": 0, "atoms_within_3.6_Å_of_the_guest_xyz": "Si -1.95 -0.27 1.05; N 1.67 1.25 -1.17; O 0.55 -0.86 -2.68; O 0.09 3.05 0.13; O -2.28 1.20 1.74; Si 1.62 0.39 -2.72; O 2.13 0.42 2.43; O 3.20 -0.60 0.37; Si 1.40 2.92 -0.80; N -3.33 -0.38 0.08; O -2.08 -1.28 2.32; Si 3.26 0.50 -0.80; O 0.03 1.69 2.99"}, "cell 2": {"from_its_crystal_eV": 1.2, "charge_correction_in_that_eV": 0.39, "film's_bonds_changed": {"broken": {"Si–N": 1}}, "neighbours_Å": "N 2.09, Si 2.20", "guest's_Bader_charge_e": -0.69, "cell's_moment_μB": 0, "highest_filled_level": {"over_the_film's_valence_edge_eV": 1.27, "share_on_the_guest": 0.29}, "atoms_within_3.6_Å_of_the_guest_xyz": "N 1.20 1.65 -0.47; Si -1.54 -1.56 -0.16; Si 0.12 1.95 -1.72; Si 2.28 1.87 0.77; N -1.18 1.20 -2.71; O -0.89 2.80 1.30; O 2.56 0.67 1.86; O -2.03 -2.15 1.31; N -1.27 -2.48 -1.69; O 0.45 -3.10 0.94; N -3.11 -1.03 -0.83; O -1.94 0.15 3.02"}}}, "0": {"mean_from_its_crystal_eV": {"r²SCAN": 2.13, "r²SCAN+rVV10": 2.12, "PBEsol": 2.54}, "mean_from_the_free_atom_eV": {"r²SCAN": -1.3, "r²SCAN+rVV10": -1.7, "PBEsol": -1.2, "HSE06": -0.54, "DD-PBE0": -0.49}, "r²SCAN_lowest_sites": {"cell 1": {"from_its_crystal_eV": 2.67, "film's_bonds_changed": {"broken": {"Si–N": 1}}, "neighbours_Å": "Si 2.22, N 2.38", "guest's_Bader_charge_e": -0.61, "cell's_moment_μB": 1.0, "highest_filled_level": {"over_the_film's_valence_edge_eV": 0.77, "share_on_the_guest": 0.57}, "atoms_within_3.6_Å_of_the_guest_xyz": "Si -1.94 -0.26 1.05; N 1.63 1.26 -1.19; O 0.50 -0.84 -2.70; O 0.05 3.08 0.11; O -2.30 1.22 1.70; Si 1.57 0.41 -2.75; O 3.17 -0.60 0.32; O 2.16 0.42 2.44; Si 1.36 2.94 -0.82; N -3.33 -0.37 0.06; Si 3.21 0.52 -0.83; O 0.02 1.69 2.94; O -2.21 -1.25 2.33"}, "cell 2": {"from_its_crystal_eV": 1.59, "film's_bonds_changed": {"broken": {"Si–N": 1}}, "neighbours_Å": "N 2.09, Si 2.29", "guest's_Bader_charge_e": -0.2, "cell's_moment_μB": 1.0, "guest's_Hirshfeld_moment_μB": 0.44, "highest_filled_level": {"over_the_film's_valence_edge_eV": 1.1, "share_on_the_guest": 0.41}, "lowest_empty_level": {"over_the_film's_valence_edge_eV": 2.22, "share_on_the_guest": 0.42}, "atoms_within_3.6_Å_of_the_guest_xyz": "N -1.93 0.48 -0.66; Si 0.92 1.88 0.94; O 2.22 -0.98 1.39; O 1.89 -2.28 -0.74; O 1.42 1.35 2.38; Si -2.96 -0.85 -0.52; O -1.02 -2.85 0.82; Si -1.92 1.72 -1.79; O 2.04 2.48 -0.03; O -0.46 1.95 -2.52; O -0.07 3.11 1.28; O -3.07 -1.32 1.04; N 0.15 -2.04 -2.89; Si 2.40 0.10 2.60"}}}, "+1": {"mean_from_its_crystal_eV": {"r²SCAN": 2.38, "r²SCAN+rVV10": 2.31, "PBEsol": 2.41}, "mean_from_the_free_atom_eV": {"r²SCAN": -1.04, "r²SCAN+rVV10": -1.51, "PBEsol": -1.33, "HSE06": -0.6, "DD-PBE0": -0.67}, "r²SCAN_lowest_sites": {"cell 1": {"from_its_crystal_eV": 2.3, "charge_correction_in_that_eV": 0.25, "film's_bonds_changed": {"broken": {"Si–N": 1}, "made": {"Si–O": 1}}, "neighbours_Å": "N 2.06, N 2.25", "guest's_Bader_charge_e": 0.35, "cell's_moment_μB": 0, "highest_filled_level": {"over_the_film's_valence_edge_eV": 0.11, "share_on_the_guest": 0.5}, "atoms_within_3.6_Å_of_the_guest_xyz": "N -0.12 -1.52 1.37; N -0.38 1.28 -1.82; O -2.06 1.76 0.17; Si 0.06 -0.23 -2.76; N 0.78 -1.65 -2.16; Si -2.10 1.57 -1.44; Si -1.23 -2.63 0.76; O 0.49 0.29 3.17; Si -0.06 -1.22 3.05; N -1.27 -3.18 -0.88; O -2.73 -1.95 1.12; O -3.03 0.28 -1.80"}, "cell 2": {"from_its_crystal_eV": 2.47, "charge_correction_in_that_eV": 0.29, "film's_bonds_changed": {"broken": {"Si–N": 1}}, "neighbours_Å": "N 2.02, O 2.25, Si 2.38", "guest's_Bader_charge_e": 0.25, "cell's_moment_μB": 0, "lowest_empty_level": {"over_the_film's_valence_edge_eV": 1.46, "share_on_the_guest": 0.34}, "atoms_within_3.6_Å_of_the_guest_xyz": "N -1.75 0.61 -0.81; O 1.91 -0.66 0.98; Si 0.78 2.13 0.72; O -1.08 -2.65 0.57; O 1.30 1.58 2.12; O 1.83 -2.11 -1.02; Si -2.95 -0.66 -0.70; O 1.84 2.53 -0.36; Si 2.27 0.30 2.33; Si -1.87 1.89 -1.96; O -3.07 -1.07 0.88; Si 2.92 -1.78 0.12; O -0.27 3.27 0.99; O -0.45 2.13 -2.73"}}}, "+2": {"mean_from_its_crystal_eV": {"r²SCAN": 5.19, "r²SCAN+rVV10": 5.06, "PBEsol": 5.05}, "mean_from_the_free_atom_eV": {"r²SCAN": 1.76, "r²SCAN+rVV10": 1.24, "PBEsol": 1.31, "HSE06": 2.23, "DD-PBE0": 2.19}, "r²SCAN_lowest_sites": {"cell 1": {"from_its_crystal_eV": 4.99, "charge_correction_in_that_eV": 1.13, "film's_bonds_changed": {"broken": {"Si–N": 1}, "made": {"Si–O": 1}}, "neighbours_Å": "N 2.05, N 2.26, N 2.48", "guest's_Bader_charge_e": 0.67, "cell's_moment_μB": 1.0, "guest's_Hirshfeld_moment_μB": 0.45, "lowest_empty_level": {"over_the_film's_valence_edge_eV": -0.56, "share_on_the_guest": 0.44}, "atoms_within_3.6_Å_of_the_guest_xyz": "N -0.16 -1.43 1.46; N -0.42 1.38 -1.74; N 0.66 -1.42 -1.92; O -2.00 1.72 0.31; Si -0.03 -0.06 -2.76; Si -1.32 -2.53 0.90; Si -2.14 1.66 -1.32; O 0.44 0.42 3.22; Si -0.12 -1.09 3.15; N -1.36 -3.06 -0.74; O -3.05 0.37 -1.70; O -2.78 -1.80 1.24; Si -0.16 -2.99 -1.95"}, "cell 2": {"from_its_crystal_eV": 5.39, "charge_correction_in_that_eV": 0.93, "film's_bonds_changed": {"broken": {"Si–N": 1}}, "neighbours_Å": "N 2.01, O 2.25, Si 2.38", "guest's_Bader_charge_e": 0.26, "cell's_moment_μB": 1.0, "atoms_within_3.6_Å_of_the_guest_xyz": "N -1.74 0.62 -0.80; O 1.92 -0.66 0.98; Si 0.78 2.13 0.71; O -1.07 -2.65 0.58; O 1.30 1.58 2.12; O 1.86 -2.13 -1.02; Si -2.93 -0.66 -0.69; O 1.85 2.52 -0.36; Si 2.27 0.31 2.33; Si -1.86 1.90 -1.96; O -3.06 -1.06 0.89; O -0.28 3.27 0.97; Si 2.93 -1.76 0.13; O -0.44 2.12 -2.74"}}}, "+3": {"mean_from_its_crystal_eV": {"r²SCAN": 9.05, "r²SCAN+rVV10": 8.87, "PBEsol": 8.67}, "mean_from_the_free_atom_eV": {"r²SCAN": 5.63, "r²SCAN+rVV10": 5.05, "PBEsol": 4.94, "HSE06": 6.14, "DD-PBE0": 6.09}, "r²SCAN_lowest_sites": {"cell 1": {"from_its_crystal_eV": 8.86, "charge_correction_in_that_eV": 2.62, "film's_bonds_changed": {"broken": {"Si–N": 1}, "made": {"Si–O": 1}}, "neighbours_Å": "N 2.02, N 2.21, N 2.52", "guest's_Bader_charge_e": 0.72, "cell's_moment_μB": 2.0, "guest's_Hirshfeld_moment_μB": 0.49, "lowest_empty_level": {"over_the_film's_valence_edge_eV": -1.65, "share_on_the_guest": 0.28}, "atoms_within_3.6_Å_of_the_guest_xyz": "N -0.25 -1.38 1.45; N -0.44 1.32 -1.72; N 0.63 -1.46 -1.95; O -2.02 1.67 0.32; Si -0.07 -0.10 -2.79; Si -2.18 1.62 -1.31; Si -1.39 -2.59 0.86; O 0.39 0.41 3.25; Si -0.20 -1.07 3.25; N -1.39 -3.08 -0.76; O -2.75 -1.74 1.25; O -3.07 0.32 -1.69"}, "cell 2": {"from_its_crystal_eV": 9.24, "charge_correction_in_that_eV": 2.31, "film's_bonds_changed": {"broken": {"Si–N": 1}}, "neighbours_Å": "N 2.01, O 2.21, Si 2.44", "guest's_Bader_charge_e": 0.38, "cell's_moment_μB": 2.0, "guest's_Hirshfeld_moment_μB": 0.08, "lowest_empty_level": {"over_the_film's_valence_edge_eV": -2.15, "share_on_the_guest": 0.08}, "atoms_within_3.6_Å_of_the_guest_xyz": "N -1.74 0.60 -0.81; O 1.87 -0.64 1.00; Si 0.79 2.19 0.75; O -1.11 -2.64 0.58; O 1.81 -2.08 -1.00; O 1.26 1.60 2.15; Si -2.99 -0.68 -0.63; O 1.85 2.52 -0.35; Si 2.24 0.32 2.35; Si -1.87 1.95 -1.97; O -3.06 -1.00 0.95; Si 2.90 -1.74 0.15; O -0.31 3.29 0.97; O -0.44 2.11 -2.70"}}}}, "doubts": ["Some of these results are doubtful; see the notes after them."], "notes_on_the_results": {"doubts": ["No lower charge than the stablest was tried.", "At charge 0 in cell 1, in r²SCAN, r²SCAN+rVV10 and PBEsol, a hole lies in the film, or in a new bond between its anions.", "At charge 0 in cell 1, in HSE06 and DD-PBE0, much of the spin lies in the film, away from the guest.", "At charge +2 in cell 2, in r²SCAN, r²SCAN+rVV10, PBEsol, HSE06 and DD-PBE0, a hole lies in the film, or in a new bond between its anions.", "At charge +3 in cell 1, the program questions the state or energy in HSE06 and DD-PBE0 (unconfirmed_state).", "At charge +3 in cell 2, in r²SCAN, r²SCAN+rVV10, PBEsol, HSE06 and DD-PBE0, a hole lies in the film, or in a new bond between its anions."]}, "run_times": ["the guest's starting places, by geometry alone, 2 runs: 10 s each on 4 vCPUs (AMD EPYC 9755).", "relaxations with a learned potential, and not DFT, 20 runs (111 atoms): 6 to 41 s each on one shared H100.", "relaxations at each charge, in r²SCAN at the searches' cutoff, in our DFT code, 2 runs (111 atoms): 67 to 131 s each on one H100.", "single points in r²SCAN, then r²SCAN+rVV10, then PBEsol, with the search for lower states, in our DFT code, 12 runs (110 to 111 atoms): 59 to 468 s each on 8 vCPUs (AMD EPYC, AMD EPYC 9755).", "single points in HSE06, then DD-PBE0, with the search for lower states, in our DFT code, 2 runs (110 atoms): 13 s each on one H200.", "single points in HSE06, then DD-PBE0, with the search for lower states, in our DFT code, 5 runs (111 atoms): 203 to 1,590 s each on 16 vCPUs (AMD EPYC 9755, Intel Xeon 6975P-C, Intel Xeon Platinum 8124M).", "relaxations of the film with the guest taken out, in r²SCAN at the searches' cutoff, in our DFT code, 2 runs (110 atoms): 373 to 593 s each on 4 vCPUs (AMD EPYC 9755).", "single points in HSE06, then DD-PBE0, with the search for lower states, in our DFT code, 5 runs (111 atoms): 21 to 34 s each on one H100.", "the free atom in r²SCAN, in our DFT code (1 atoms): 26 s on 8 vCPUs (AMD EPYC).", "the free atom in r²SCAN+rVV10, in our DFT code (1 atoms): 33 s on 8 vCPUs (AMD EPYC).", "the free atom in PBEsol, in our DFT code (1 atoms): 16 s on 8 vCPUs (AMD EPYC).", "the free atom in HSE06, in our DFT code (1 atoms): 22 s on 8 vCPUs (AMD EPYC).", "the free atom in DD-PBE0, in our DFT code (1 atoms): 54 s on 8 vCPUs (AMD EPYC 9755).", "the guest's own crystal, relaxed in r²SCAN, in our DFT code (1 atoms): 10 s on 8 vCPUs (AMD EPYC).", "the guest's own crystal, relaxed in r²SCAN+rVV10, in our DFT code (1 atoms): 11 s on 8 vCPUs (AMD EPYC).", "the guest's own crystal, relaxed in PBEsol, in our DFT code (1 atoms): 8 s on 8 vCPUs (AMD EPYC)."]}